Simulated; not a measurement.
{"formula": "La4Rh3", "space_group": "R-3m", "property": "relaxed structure and formation energy", "method": {"name": "r²SCAN", "program": "dft", "known_error": "On alloys and other crystals with few anions or none in our tests, it missed measured formation enthalpies by 0.05 eV per atom and volumes by 1.5% on average. Its competing phases and elements may have used any of our builds. Put on one zero, their energies agreed within 0.13 meV per atom in nine of ten, but about one magnetic run in fifty ended in another state."}, "notes": ["The hull is built from a list of measured and predicted phases of these elements, in the same method. Most of those were relaxed by a learned potential and then loosely by DFT, which in a few left the potential's cell as it was.", "In our tests the cohesive energies of 22 transition metals missed by 0.4 eV per atom on average, and a compound carries its elements' errors in proportion.", "The states at the Fermi level are averaged over about 0.1 eV.", "A label such as La1 counts that element's sites, in the structure's order.", "The formation energy is relative to double hcp La and fcc Rh."], "structure": {"cell": {"a": 4.997, "c": 25.071}, "sites": [["La", "6c", 0, 0, 0.1249], ["La", "6c", 0, 0, 0.3751], ["Rh", "3a", 0, 0, 0], ["Rh", "6c", 0, 0, 0.2477]], "relaxed_in": "r²SCAN", "before_relaxation": {"source": "a calculated one from the Alexandria database", "space_group": "R-3m", "cell": {"a": 5.018, "c": 25.1}, "sites": [["La", "6c", 0, 0, 0.1248], ["La", "6c", 0, 0, 0.3749], ["Rh", "3a", 0, 0, 0], ["Rh", "6c", 0, 0, 0.2475]]}}, "values": {"formation_energy_eV_per_atom": -0.654, "energy_above_hull_meV_per_atom": 82, "cohesive_energy_eV_per_atom": 5.23, "band_gap_eV": 0.0, "states_at_fermi_level_per_eV_per_atom": 0.36, "unenhanced_sommerfeld_coefficient_mJ_per_K2_per_mol_of_atoms": 0.85, "density_g_per_cm3": 7.94, "volume_Å3_per_atom": 25.81, "magnetic_order": "none", "dimensions_of_bonding": 3, "is_polar": false, "nearest_neighbours_Å": {"La–Rh": 3.05}, "neighbours": {"La1": "5 Rh (3 at 3.05, 1 at 3.08 and 1 at 3.13 Å) and 6 La at 3.56 Å", "La2": "7 Rh (3 at 3.07, 3 at 3.09 and 1 at 3.19 Å) and 6 La at 3.56 Å", "Rh1": "8 La (6 at 3.07 and 2 at 3.13 Å) and 6 Rh at 3.60 Å", "Rh2": "8 La at 3.05 to 3.19 Å and 3 Rh at 3.60 Å"}, "lowest_mixture_of_other_formulas": [{"formula": "La5Rh3", "space_group": "P-1", "share_of_atoms": 0.571, "formation_energy_eV_per_atom": -0.67, "structure_is_from": "Alexandria"}, {"formula": "LaRh", "space_group": "P6_3/mmc", "share_of_atoms": 0.429, "formation_energy_eV_per_atom": -0.812, "structure_is_from": "Alexandria"}], "energy_above_that_mixture_meV_per_atom": 77}, "measured": ["Measured on La4Rh3 (I-43d): volume 25.70 Å³/atom (diffraction)."], "notes_on_the_results": {"notes": ["DFT reaches this structure both by itself and after a learned potential has taken the relaxation's first steps. No distortion of lower symmetry was looked for, except any that an order of spins or orbitals brings, so the crystal may be unstable against one.", "The crystal lies 82 meV per atom above another structure of this formula, a measured one (COD 1541074) in space group I-43d. That structure has a formation energy of −0.736 eV per atom and 25.9 Å³ per atom, and is listed with 14 atoms in its primitive cell. On its own mesh of k-points, that structure's gap is zero in r²SCAN.", "No lower state came from starting with parallel spins."]}, "run_times": {"relaxation_and_ground_state": ["The learned potential PET-MAD, first guess at the structure, which DFT may not use (7 atoms): 18 s on 4 vCPUs (AMD EPYC).", "r²SCAN single point, 6 runs (7 atoms): from 10 s (196 k-points, light settings) to 27 s (500 k-points) on 4 vCPUs (Intel Xeon), summing to 1.8 min.", "r²SCAN relaxation, 3 runs (7 atoms): from 10 s (108 k-points, 3 steps) to 23 s (242 k-points, 7 steps) on 4 vCPUs (Intel Xeon), summing to 55 s.", "r²SCAN single point with band energies (7 atoms, 256 k-points, bands at 150 k-points): 22 s on 4 vCPUs (Intel Xeon).", "Together these used 14 vCPU-minutes."]}}